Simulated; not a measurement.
{"formula": "Cs2ZnO2", "space_group": "P2_1/c", "property": "band gap under pressure", "method": {"name": "r²SCAN, from cells of slightly less and more volume with the shape and atoms relaxed, at 0 K", "program": "dft", "known_error": "In our tests of r²SCAN on nine mostly stiff crystals without moments, the gap's dE/d ln V was on average 1.0 eV from the measured one and its dE/dP 7 meV per GPa, though a soft crystal's error per GPa can be many times that."}, "notes": ["The remaining notes are on the crystal's structure and ground state.", "The gap of an oxide of Zn, Cd, In or tetravalent Sn in r²SCAN is often half the real one."], "values": {"gap_slope_with_pressure_meV_per_GPa": 122, "gap_slope_with_log_volume_eV": -3.73, "least_direct_gap_slope_with_log_volume_eV": -3.74, "hydrostatic_bulk_modulus_GPa": 30.5}, "structure": {"cell": {"a": 9.866, "b": 6.62, "c": 16.411, "beta": 117.3}, "sites": [["Cs", "4e", 0.0716, 0.0761, 0.1207], ["Cs", "4e", 0.1778, 0.5895, 0.2593], ["Cs", "4e", 0.3554, 0.6748, 0.5239], ["Cs", "4e", 0.4255, 0.1391, 0.6617], ["Zn", "4e", 0.0851, 0.0553, 0.4599], ["Zn", "4e", 0.2536, 0.1326, 0.3721], ["O", "4e", 0.1186, 0.588, 0.8614], ["O", "4e", 0.1302, 0.6175, 0.069], ["O", "4e", 0.2287, 0.2235, 0.9677], ["O", "4e", 0.3556, 0.1905, 0.3053]], "relaxed_in": "r²SCAN", "starting_structure": "a calculated one from the Materials Project"}, "ground_state": {"method": "r²SCAN", "program": "dft", "energy_above_hull_meV_per_atom": 0, "band_gap_eV": 2.23, "magnetic_order": "none"}, "notes_on_the_results": {"notes": ["With 2% less and more volume (steps of 0.02 in ln V), and the shape and atoms relaxed, the pressure changes by +0.65 and −0.57 GPa, which is a bulk modulus of 30.5 GPa. Each 1% of volume changes a by 0.32%, b by 0.33% and c by 0.26%, and the angles too.", "The r²SCAN gap changes by +75 meV when squeezed and by −74 meV when stretched, so dE/d ln V is −3.73 eV and dE/dP is 122.5 meV per GPa.", "The least direct gap changes by +75 meV when squeezed and by −74 meV when stretched, so its dE/d ln V is −3.74 eV and its dE/dP is 122.7 meV per GPa."]}, "run_times": {"this_property": ["r²SCAN relaxation in a fixed cell, 7 runs (40 atoms, 50 k-points): from 26 s (2 steps) to 2.2 min (4 steps) on 16 vCPUs, summing to 8.2 min.", "r²SCAN single point with band energies, 3 runs (40 atoms, 12 k-points, bands at 41 k-points): 28 to 54 s each on 16 vCPUs (Intel Xeon), summing to 2.0 min.", "Together these used 2.7 vCPU-hours."]}}